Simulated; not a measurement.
{"formula": "Li2WO3(TeO3)", "space_group": "P2_1/c", "property": "the gap in a hybrid made for molecules, with unscreened exchange at long range", "method": {"name": "a long-range corrected hybrid, starting from the crystal as relaxed in r²SCAN", "program": "dft", "settings": {"hybrid": "LC-wPBE"}, "run_in": "LC-ωPBE", "as_run": ["The DFT code calculated the crystal as relaxed in r²SCAN, with no atom moved, in LC-ωPBE, which has no exact exchange at short range and 100% at long range, on PBE."], "in_general": "CAM-B3LYP (Yanai et al., 2004) and LC-ωPBE (Vydrov and Scuseria, 2006) lack a crystal's screening. Spin–orbit coupling and zero-point motion are left out. Allowing for those, in our tests CAM-B3LYP's gaps were 1 to 3 eV too wide in semiconductors and main-group oxides, and LC-ωPBE's 4 to 5, reaching 5 and 7 with partly filled d shells. CAM-B3LYP was within about 1 eV in alkali halides and alkaline-earth fluorides. The DFT code gives the levels and the moments. Our own scripts find the band edges, taking levels between the k-mesh's points from a like hybrid of shorter range."}, "notes": ["The DFT code calculated the crystal as relaxed in r²SCAN, with no atom moved, in LC-ωPBE, which has no exact exchange at short range and 100% at long range, on PBE."], "values": {"band_gap_by_LC-ωPBE_in_eV": 10.2}, "structure": {"cell": {"a": 5.39, "b": 12.977, "c": 8.507, "beta": 124.83}, "sites": [["Li", "4e", 0.0423, 0.0674, 0.2391], ["Li", "4e", 0.262, 0.1449, 0.0192], ["W", "4e", 0.4756, 0.0926, 0.7567], ["Te", "4e", 0.1805, 0.7041, 0.932], ["O", "4e", 0.1582, 0.0564, 0.7629], ["O", "4e", 0.1928, 0.6924, 0.7092], ["O", "4e", 0.2214, 0.2486, 0.6917], ["O", "4e", 0.3058, 0.0211, 0.1622], ["O", "4e", 0.314, 0.0928, 0.5087], ["O", "4e", 0.3299, 0.6569, 0.4678]], "relaxed_in": "r²SCAN", "starting_structure": "a measured one from the Crystallography Open Database"}, "notes_on_the_results": {"notes": ["Band gap (LC-ωPBE): 10.20 eV, direct, at Γ. r²SCAN's own gap is 4.02 eV, from Γ to a point near k = (0.02, 0.06, −0.41), and its least direct gap is 4.04 eV. Here k is in the reciprocal axes of the conventional cell."]}, "run_times": {"this_calculation": ["LC-ωPBE single point (40 atoms, 12 k-points): 4.3 min on 16 vCPUs (Intel Xeon).", "The DFT code, double-range-separated hybrid single point with band energies (40 atoms, 12 k-points, bands at 7 k-points): 4.8 min on 16 vCPUs (AMD EPYC).", "Together these used 2.4 vCPU-hours."]}}